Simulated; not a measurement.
{"formula": "C14H18Cl4", "space_group": "P2_1/c", "property": "Bader charges", "method": {"name": "r²SCAN+rVV10, with Bader's analysis of the density", "program": "our DFT code", "known_error": "In our tests on over 100 crystals, our DFT code's and VASP's mean charges of an element differed by 0.01 e in the median, and by about 0.3 e at most, in perchlorates, where our DFT code's match a calculation with all the electrons."}, "notes": ["Sites are numbered by element in the order of the structure's list, and are given only where an element's atoms differ by 0.05 e or more.", "A Bader charge is not an oxidation state: in a salt it's usually smaller, and in an alloy it also counts how the atoms share the space.", "Our own script averages the atoms' charges, and gives any maximum of the density on a bond between two like atoms of a non-metal or metalloid to those atoms.", "The remaining notes are on the crystal's structure and ground state.", "In a crystal of molecules, the gap in r²SCAN+rVV10 was typically 35 to 45% narrower than by G₀W₀ in our tests."], "structure": {"cell": {"a": 6.398, "b": 14.456, "c": 8.145, "beta": 106.28}, "sites": [["C", "4e", 0.0241, 0.0146, 0.1723], ["C", "4e", 0.1669, 0.5409, 0.4484], ["C", "4e", 0.194, 0.5265, 0.6225], ["C", "4e", 0.2206, 0.6934, 0.852], ["C", "4e", 0.369, 0.1779, 0.5773], ["C", "4e", 0.4007, 0.555, 0.7524], ["C", "4e", 0.4124, 0.659, 0.7948], ["H", "4e", 0.0425, 0.0262, 0.3073], ["H", "4e", 0.067, 0.6803, 0.7556], ["H", "4e", 0.2334, 0.7332, 0.3828], ["H", "4e", 0.2375, 0.1485, 0.621], ["H", "4e", 0.2976, 0.573, 0.4076], ["H", "4e", 0.3605, 0.1509, 0.4505], ["H", "4e", 0.4057, 0.6973, 0.6773], ["H", "4e", 0.42, 0.5154, 0.87], ["H", "4e", 0.4597, 0.0386, 0.7949], ["Cl", "4e", 0.2027, 0.6351, 0.0448], ["Cl", "4e", 0.3104, 0.2, 0.0496]], "relaxed_in": "r²SCAN+rVV10", "starting_structure": "a measured one from the Crystallography Open Database"}, "values": {"mean_charges_e": {"C": 0.02, "H": 0.06, "Cl": -0.32}, "charges_of_unlike_sites_e": {"C1": -0.05, "C2": -0.06, "C3": -0.02, "C4": 0.08, "C5": 0.09, "C6": 0.02, "C7": 0.07, "H1": 0.05, "H2": 0.09, "H3": 0.08, "H4": 0.07, "H5": 0.04, "H6": 0.08, "H7": 0.05, "H8": 0.02, "H9": 0.03}, "mean_basin_volumes_Å3": {"C": 9.2, "H": 6.2, "Cl": 29.9}}, "ground_state": {"method": "r²SCAN+rVV10", "program": "our DFT code", "energy_above_hull_meV_per_atom": 92, "magnetic_order": "none"}, "notes_on_the_results": {"notes": ["The remaining notes are on the crystal's structure and ground state.", "Its volume ends 7% smaller than in the measured structure from which it began. The calculation leaves out thermal and zero-point expansion."]}, "run_times": {"this_property": ["Our DFT code, r²SCAN+rVV10 single point with Bader charges (72 atoms, 60 k-points): 20 s on 16 vCPUs (AMD EPYC)."]}}